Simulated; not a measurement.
{"property": "adsorption energy", "adsorbate": "Zr(NEtMe)4", "adsorbate_name": "tetrakis(ethylmethylamido)zirconium", "adsorbate_formula": "C12H32N4Zr", "surface": "bare wurtzite ZnO(10-10)", "series": ["Adsorption of compounds of Zr on bare wurtzite ZnO(10-10), changing the ligands", "Adsorption of Zr(NEtMe)4 on the bare nonpolar faces of hexagonal semiconductors, changing the compound", "Adsorption of Zr(NEtMe)4 on bare oxides, changing the oxide"], "definition": "The energy of the slab with one adsorbate, less those of the relaxed clean slab and the free adsorbate, so that a negative one means binding. It has no zero-point, thermal or spin–orbit term.", "method": "Plane-wave PAW DFT, with a dipole correction and Gaussian smearing of 0.01 eV, extrapolated to none. r²SCAN+rVV10 relaxed the slabs at a cutoff of 570 eV with the Γ point. rev-vdW-DF2, RPBE-D3, HSE06-D3 and ωB97M-V are self-consistent single points on those structures, at 510 eV (570 for ωB97M-V). D3 is the dftd3 library's, with zero damping for RPBE and Becke–Johnson damping for HSE06. The free adsorbate is in a box, at Γ, relaxed from a conformer that the learned potential OrbMol chose. The DFT code's cutoffs are the middle of a smooth edge, and its single points have its search for lower electronic states. The slab's runs have no spin, and that with the adsorbate was tested for a magnetic state.", "slab": "The slab was cut from the bulk crystal, with 4 bilayers, of which the lowest 2 are held. Its back is bare and relaxed. Its pattern was then repeated in a wider cell. Its cell has 88 Zn and 88 O, and one adsorbate on one side, which is 0.54 per nm².", "search": "The learned potential PET-MAD with D3 and another learned potential proposed poses from 240 starts and 48 further moves. DFT took a few steps in 10 trials, and went on to relax 3. The search was for the whole molecule, and didn't look for its reactions, whose products may lie much lower. Starts were put in contact, so a barrier may lie between the gas and a structure here.", "known_errors": "Against 25 measured energies of small molecules on bare MgO, TiO₂ and ZnO, r²SCAN+rVV10 passed our check. It missed them by 0.12 eV on average (20% of their mean), always binding too strongly, and changes between like cases by 0.08 eV (23%). The other methods' errors in the energies were 9% in rev-vdW-DF2, 17% in RPBE-D3, 24% in HSE06-D3 and 19% in ωB97M-V. None of those adsorbates had Zr, so this case counts as unchecked. In 76 adsorptions of molecules on silicon and, less often, its oxide and nitride, mostly weak ones, the mean differences from our values corrected to CCSD(T) were 8% (0.05 eV) for r²SCAN+rVV10, 10% for rev-vdW-DF2, 12% for ωB97M-V, 15% for RPBE-D3 and 17% for HSE06-D3. In 70 random cases, two searches that were at least as thorough as this one differed by over 0.05 eV in five (by up to 1.2 eV, or about 50%), and in a sixth only one of them found a minimum with the molecule whole. So a lower structure is missed in a few per cent or more. In 25 cases, 1.3 to 2 times the area moved the energy by 0.02 eV on average (1%), and 0.19 at most. In 27 cases on nine crystalline faces, a slab half as thick again moved it by 0.01 eV on average (1%) and 0.08 at most, but on rutile TiO₂(110) the thickness moved it by up to 0.3 eV (12%).", "adsorption_energy_eV": {"r²SCAN+rVV10": -3.97, "rev-vdW-DF2": -3.31, "RPBE-D3": -3.85, "HSE06-D3": -3.98, "ωB97M-V": -4.13}, "agreement": "The 5 functionals agree on the sign. They span 0.82 eV, or 21% of r²SCAN+rVV10's value.", "log10_of_the_desorption_rate_per_s": {"about": "Only an estimate, which takes the binding energy for the barrier. Its prefactor of 1e16 per second is assumed, and could be off by two or three powers of ten. Each 0.1 eV of error in the energy is about another, and r²SCAN+rVV10 mostly binds too strongly, so the true rate is probably higher, and may lie outside the range. A reaction may come first.", "150 °C": {"r²SCAN+rVV10": -31, "range_over_the_functionals": [-33, -23]}, "300 °C": {"r²SCAN+rVV10": -19, "range_over_the_functionals": [-20, -13]}}, "in_r²SCAN+rVV10": {"geometry": {"about": "A bond here is a distance within 0.4 Å of the sum of two covalent radii, or 0.3 Å with H.", "binding": "Its Zr is bonded to 1 O of the surface; 2 of its N are each bonded to 1 Zn of the surface.", "bonds_to_the_surface": {"adsorbate Zr (which had bonds to 4 N) to surface O (which had bonds to 3 Zn)": {"ang": [2.09], "bond_index_ICOBI": [0.73]}, "adsorbate N (which had bonds to 2 C and 1 Zr) to surface Zn (which had bonds to 3 O)": {"ang": [1.97, 2.02], "bond_index_ICOBI": [0.32, 0.29]}}, "height_of_its_lowest_N_over_the_outermost_O_ang": 1.94, "its_most_changed_bonds_free_and_adsorbed_ang": {"Zr–N": [[2.072, 2.4], [2.076, 2.36], [2.063, 2.052], [2.054, 2.062]], "C–N": [[1.45, 1.482], [1.449, 1.475], [1.449, 1.474], [1.45, 1.471]]}, "largest_move_in_the_slab_but_for_H_ang": {"Zn": 0.48}, "shortest_distance_to_its_periodic_images_ang": 5.4}, "parts_of_the_energy_eV": {"straining_the_slab": 1.19, "straining_the_adsorbate": 2.94, "between_its_periodic_images_without_the_slab": -0.01, "joining_the_two_in_those_shapes": -8.09}, "rVV10's_term_within_the_whole_eV": -1.12, "bader_charges_e": {"net_on_the_adsorbate's_atoms": 0.22, "at_its_closest_bonds_before_and_after": {"adsorbate Zr (which had bonds to 4 N)": [2.37, 2.44], "surface O (which had bonds to 3 Zn)": [-1.24, -1.32], "adsorbate N (which had bonds to 2 C and 1 Zr)": [-1.26, -1.22], "surface Zn (which had bonds to 3 O)": [1.24, 1.25]}}, "dipole_of_the_free_adsorbate_debye": 0.41, "shift_of_the_vacuum_level_on_adsorption_eV": -0.87, "structure": {"about": "In Å, from the slab's nearest atom, with z along the outward normal.", "cell_ang": [[14.2, 0.0, 0.0], [-4.99, 12.984, 0.0], [0.0, 0.0, 33.0]], "adsorbate": ["Zr -1.54 -1.64 2.22", "C -2.60 0.14 5.83", "C -3.00 -0.94 4.84", "N -2.82 -0.58 3.44", "C -3.69 0.51 3.05", "H -1.56 0.44 5.69", "H -3.22 1.03 5.72", "H -2.71 -0.22 6.85", "H -4.07 -1.19 5.00", "H -2.45 -1.86 5.05", "H -3.72 0.63 1.96", "H -4.71 0.34 3.40", "H -3.36 1.47 3.47", "C 0.46 -4.97 4.36", "C 0.60 -3.95 3.24", "N -0.26 -2.78 3.37", "C 0.06 -2.03 4.58", "H -0.57 -5.31 4.47", "H 0.79 -4.57 5.32", "H 1.08 -5.84 4.14", "H 1.65 -3.62 3.22", "H 0.42 -4.41 2.27", "H -0.29 -2.53 5.50", "H -0.40 -1.03 4.57", "H 1.14 -1.88 4.67", "C -5.31 -2.49 2.49", "C -4.19 -3.46 2.84", "N -3.06 -3.41 1.88", "C -2.33 -4.68 2.05", "H -4.91 -1.52 2.20", "H -5.97 -2.33 3.34", "H -5.93 -2.90 1.68", "H -3.82 -3.28 3.86", "H -4.61 -4.48 2.84", "H -1.41 -4.67 1.45", "H -2.95 -5.55 1.77", "H -2.02 -4.82 3.09", "C 2.22 -0.98 2.20", "C 1.35 0.21 2.58", "N 0.00 0.18 1.96", "C -0.63 1.47 2.28", "H 2.80 -0.78 1.29", "H 1.62 -1.88 2.10", "H 2.97 -1.18 2.97", "H 1.85 1.13 2.27", "H 1.23 0.26 3.67", "H -0.04 2.32 1.90", "H -0.76 1.60 3.36", "H -1.63 1.52 1.84"], "nearest_atoms_of_the_slab": ["Zn 0.00 0.00 0.00", "Zn -3.86 -3.59 0.04", "O -3.66 0.97 -0.10", "O -1.54 -1.42 0.14", "O 4.46 -0.19 -0.11", "Zn -1.84 -6.02 -0.45", "O 0.62 -3.69 -0.02", "O -7.54 -2.57 -0.10", "Zn 1.99 -2.47 -0.35", "Zn -2.35 2.24 -0.45", "O -3.14 -7.30 -0.10", "O 2.27 2.15 -0.08", "Zn -6.17 -1.37 -0.42", "Zn 2.91 0.56 -0.94", "O 1.45 -0.77 -1.04", "O -2.32 -4.28 -1.07", "O -5.27 -4.87 -0.09", "O 0.06 4.51 -0.08", "Zn 0.71 2.91 -0.91", "Zn -0.89 -2.98 -0.96", "Zn -6.82 -4.16 -0.89", "O -0.69 1.52 -1.03", "O -4.46 -1.98 -1.00", "Zn -3.04 -0.64 -0.92", "Zn -4.67 -6.47 -0.89", "Zn 5.12 -1.80 -0.91", "Zn 1.30 -5.29 -0.86", "O 3.66 -3.12 -1.01"]}}, "orbital_levels_from_the_vacuum_eV": {"about": "A thin slab's edges differ from a thick crystal's, and may be those of either face. An empty level within 1.2 eV of the vacuum is left out.", "r²SCAN+rVV10": {"clean_slab_over_the_whole_zone": {"highest_filled": -5.9, "lowest_empty": -4.64}, "free_adsorbate": {"highest_filled": -4.65}, "with_the_adsorbate_on_the_mesh": {"highest_filled": -4.89, "lowest_empty": -3.75, "shares_of_those_on_the_adsorbate": [0.86, 0.02]}}, "HSE06": {"clean_slab_over_the_whole_zone": {"highest_filled": -6.7, "lowest_empty": -4.16}, "free_adsorbate": {"highest_filled": -5.28}, "with_the_adsorbate_on_the_mesh": {"highest_filled": -5.49, "lowest_empty": -3.35, "shares_of_those_on_the_adsorbate": [0.91, 0.02]}}}, "runs_below": "They are those on the slab with its adsorbate, and any that ran out of memory. The references' had like inputs, and are left out with their warnings. The first steps were stopped after six on purpose, which the DFT code can call a failure.", "run_times": ["relaxations with a learned potential, and not DFT (225 atoms): 85 s on one shared H100.", "search for poses with the learned potential PET-MAD-S 1.6.0 and D3 (225 atoms): 2,696 s on 16 vCPUs (Intel Xeon).", "r²SCAN+rVV10 first steps from several poses in the DFT code, 3 runs (225 atoms): 688 to 1,129 s each on 8 vCPUs (AMD EPYC).", "r²SCAN+rVV10 relaxation, 3 runs (225 atoms): 321 to 919 s each on 8 vCPUs (AMD EPYC, Intel Xeon).", "r²SCAN+rVV10 single point, 2 runs (225 atoms): 260 to 538 s each on 16 vCPUs (AMD EPYC, Intel Xeon).", "rev-vdW-DF2 and RPBE single points (225 atoms): 244 s on 8 vCPUs (Intel Xeon).", "HSE06 single point (225 atoms): 499 s on 16 vCPUs (AMD EPYC).", "ωB97M-V single point (225 atoms): 1,494 s on 16 vCPUs (AMD EPYC)."]}